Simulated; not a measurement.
{"formula": "Cu3N", "space_group": "Pm-3m", "property": "the optical frequencies, with the atoms that move in each", "method": {"name": "lattice dynamics at Γ, starting from the crystal as relaxed in RPBE", "program": "our DFT code", "run_in": "RPBE", "as_run": ["Our DFT code calculated the vibrations at Γ by perturbation theory in RPBE, for the relaxed crystal."], "in_general": "The harmonic frequencies at the zone centre of the primitive cell are calculated in the ground state's own method and magnetic order, for a metal or an insulator. They leave out the longitudinal shift, anharmonicity and the rest of the zone, so they can't show that a crystal is stable. Against 15 or more crystals' measurements, r²SCAN's and HSE06's highest frequency was typically 2 or 3% off, more if soft. Our DFT code gives the force constants, or VASP the forces on displaced atoms, from which our own scripts take them. The scripts impose the crystal's symmetry and the acoustic sum rule, and find the modes."}, "notes": ["Our DFT code calculated the vibrations at Γ by perturbation theory in RPBE, for the relaxed crystal."], "structure": {"cell": {"a": 3.871}, "sites": [["Cu", "3c", 0, 0.5, 0.5], ["N", "1b", 0.5, 0.5, 0.5]], "relaxed_in": "RPBE", "starting_structure": "a measured one from the Crystallography Open Database"}, "values": {"lowest_optical_vibration_at_Γ_in_cm⁻¹": 86, "highest_vibration_at_Γ_without_the_longitudinal_shift_in_cm⁻¹": 596}, "notes_on_the_results": {"notes": ["Optical vibrations at Γ in cm⁻¹, each with the element that has the largest share of its kinetic energy: 86 (×3, 100% Cu), 141 (×3, 89% Cu), 596 (×3, 82% N). In a polar crystal these are the transverse frequencies.", "Each element's frequency in cm⁻¹, if one of its atoms moved in every primitive cell, all in step, with the other atoms held, as a root mean square over sites and directions: Cu 172 and N 541. That leaves out the forces between an atom and its own copies, the nearest 3.9 Å away, so an atom that moved alone could be far faster. The root mean square of all the frequencies at Γ, with the three acoustic ones as zero, is 309 cm⁻¹."]}, "run_times": {"this_calculation": ["Our DFT code, RPBE DFPT Γ-point phonons with their ground state (4 atoms, 500 k-points): 8 s on 4 vCPUs (AMD EPYC)."]}}